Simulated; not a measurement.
{"formula": "BaTb2ZnO5", "space_group": "Pnma", "property": "Bader charges", "method": {"name": "r²SCAN, with Bader's analysis of the density", "program": "our DFT code", "known_error": "In our tests on ten compounds of lanthanides with 4f in the core, our DFT code's charge on the lanthanide was 0.03 to 0.08 e higher than VASP's, and no other element's differed by more."}, "notes": ["A Bader charge is not an oxidation state: in a salt it's usually smaller, and in an alloy it also counts how the atoms share the space.", "Our own script averages the atoms' charges, and gives any maximum of the density on a bond between two like atoms of a non-metal or metalloid to those atoms.", "The remaining notes are on the crystal's structure and ground state.", "Tb is calculated as trivalent, with its 4f electrons held in the core, so their moment and levels are left out. Its PAW file is pslibrary's, regenerated with an added f projector that was set by agreement with VASP.", "Tb's filled 4f level can really lie above the anions' bands, and narrow the gap greatly.", "The gap in r²SCAN is usually too narrow, unless a real 4f level lies inside it."], "values": {"mean_charges_e": {"Ba": 1.55, "Tb": 2.14, "Zn": 1.23, "O": -1.41}, "mean_basin_volumes_Å3": {"Ba": 22.9, "Tb": 13.4, "Zn": 9.4, "O": 13.3}}, "structure": {"cell": {"a": 12.373, "b": 5.727, "c": 7.092}, "sites": [["Ba", "4c", 0.1, 0.25, 0.0768], ["Tb", "4c", 0.2077, 0.25, 0.6197], ["Tb", "4c", 0.4254, 0.25, 0.9], ["Zn", "4c", 0.3495, 0.25, 0.309], ["O", "4c", 0.3997, 0.25, 0.5727], ["O", "8d", 0.0657, 0.5037, 0.6665], ["O", "8d", 0.2248, 0.0022, 0.3572]], "relaxed_in": "r²SCAN", "starting_structure": "a measured one from the Crystallography Open Database"}, "ground_state": {"method": "r²SCAN", "program": "our DFT code", "energy_above_hull_meV_per_atom": 0, "magnetic_order_without_4f_moments": "none"}, "run_times": {"this_property": ["Our DFT code, r²SCAN single point with Bader charges (36 atoms, 80 k-points): 26 s on 16 vCPUs (AMD EPYC)."]}}